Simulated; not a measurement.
{"formula": "Cs3Sb2I9", "space_group": "P6_3/mmc", "property": "effective masses", "method": {"name": "r²SCAN+rVV10 without spin–orbit coupling or phonons, as the bare bands' conductivity masses, averaged over each edge's carriers at 300 K", "program": "The DFT code and BoltzTraP2 26.3.1", "known_error": "In our tests against HSE06 with spin–orbit coupling, r²SCAN's mean masses were 8% off for the electrons of 12 semiconductors and 13% off for the holes of nine, which were mostly too light."}, "notes": ["A carrier's mass is the harmonic mean over directions.", "The distance to the next band is the least at one k-point, among the states within 0.1 eV of the edge.", "Spin–orbit coupling on its heavy atoms can change the masses markedly.", "Coordinates of k are in the reciprocal axes of the conventional cell.", "The remaining notes are on the crystal's structure and ground state.", "The gap of a halide in r²SCAN+rVV10 is typically 25 to 35% too narrow, by our tests.", "With spin–orbit coupling a gap in r²SCAN+rVV10 is usually too narrow, so it needn't be nearer the real one than the gap without."], "caution": "The crystal's structure or ground state is in some doubt; see the notes after the results.", "structure": {"cell": {"a": 8.324, "c": 20.872}, "sites": [["Cs", "2b", 0, 0, 0.25], ["Cs", "4f", "1/3", "2/3", 0.0791], ["Sb", "4f", "1/3", "2/3", 0.6559], ["I", "6h", 0.493, 0.986, 0.25], ["I", "12k", 0.1646, 0.3292, 0.5813]], "relaxed_in": "r²SCAN+rVV10", "starting_structure": "a calculated one from the Materials Project"}, "values": {"electron_mass_mₑ": 0.36, "electron_masses_by_direction_mₑ": {"in the ab plane": 0.27, "along c": 1.1}, "electron_density_of_states_mass_mₑ": 0.42, "effective_density_of_conduction_states_at_300_K_per_cm3": 6.9e+18, "conduction_bottom_at": "Γ", "distance_to_the_next_conduction_band_eV": 0.0, "hole_mass_mₑ": 1.4, "hole_masses_by_direction_mₑ": {"in the ab plane": 1.5, "along c": 1.3}, "hole_density_of_states_mass_mₑ": 3.9, "effective_density_of_valence_states_at_300_K_per_cm3": 1.9e+20, "valence_top_at": "near k = (0.4, 0.2, 0)", "distance_to_the_next_valence_band_eV": 0.0}, "ground_state": {"method": "r²SCAN+rVV10", "program": "dft", "energy_above_hull_meV_per_atom": 0, "magnetic_order": "none"}, "notes_on_the_results": {"notes": ["The remaining notes are on the crystal's structure and ground state.", "The ground state's band edges weren't searched for again with spin–orbit coupling, so its gap with that may be too wide."]}, "run_times": {"this_property": ["r²SCAN+rVV10 single point with band energies, 7 runs (28 atoms, 18 k-points): from 11 s (bands at 1 k-point) to 2.0 min (bands at 320 k-points) on 16 vCPUs, summing to 9.6 min.", "BoltzTraP2, band interpolation and Boltzmann transport (28 atoms, 6 bands, 407 irreducible k-points): 4 s on 4 vCPUs (Intel Xeon).", "Together these used 2.6 vCPU-hours."]}}